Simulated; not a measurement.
{"formula": "PaHBr2", "space_group": "R3m", "property": "electric field gradients and quadrupole couplings", "method": {"name": "r²SCAN+rVV10", "program": "dft", "known_error": "In our tests on 74 crystals, none a known magnet or with a U, 83 quadrupole couplings lay typically 10% from the measured ones, but small ones can be far off, and in four salts with nearly degenerate d orbitals Fe's Mössbauer splittings were mostly 1.6 to 3 times too large."}, "notes": ["The gradients are for atoms at rest. Vzz is the tensor's principal value of largest size. A coupling is the size of eQVzz/h, for the isotope's tabulated quadrupole moment Q (Stone, IAEA, INDC(NDS)-0833, 2021). A site's number counts its element's sites in the structure's order.", "Spin–orbit coupling is left out, which can move the gradients at and beside Pa. In our tests it moved some heavy elements' by next to nothing, and Bi's in Bi₂Se₃ by over half.", "The gradients are those of the magnetic state, whose order, uneven filling of the orbitals or slight distortion can give a site a gradient or an asymmetry that the structure's symmetry forbids. Where it makes a site's atoms differ, the largest is given. An NQR line leaves out the hyperfine field of that order, which would split it.", "Our tests had no ²H.", "The remaining notes are on the crystal's structure and ground state.", "Few compounds of Pa have been made, so a missing competing phase is likelier than usual.", "A partly filled 5f shell has several states in r²SCAN, and a calculation can end in one that is up to 0.1 eV per atom above the lowest, with another gap and another ranking of the magnetic orders. In our tests, r²SCAN's volumes for metals with moments on uranium, plutonium or americium ran from 6% too small to 15% too large.", "The ground state's moments on protactinium are the spins alone, without the orbital moments that spin–orbit coupling brings. The real moments on protactinium, and their order, may be quite different, and in many such metals they vanish.", "DFT can miss strong correlation in the 5f bands of protactinium, so the real states at the Fermi level may be quite different.", "Without a U, r²SCAN+rVV10 can turn an insulating oxide or halide with moments into a metal.", "r²SCAN+rVV10 can give a metal moments that are too large, or that the real one lacks, and can choose the wrong order."], "caution": "Some of these results are doubtful; see the notes after them.", "values": {"sites": {"Pa": {"Vzz_1e21_V_per_m2": null}, "H": {"Vzz_1e21_V_per_m2": -0.47, "asymmetry": 0.0, "isotope": "2H", "quadrupole_coupling_size_MHz": 0.033, "highest_NQR_line_MHz": 0.025}, "Br1": {"Vzz_1e21_V_per_m2": 1.72, "asymmetry": 0.0, "Vzz_axis": "along c", "isotope": "79Br", "quadrupole_coupling_size_MHz": 12.8, "highest_NQR_line_MHz": 6.4}, "Br2": {"Vzz_1e21_V_per_m2": 1.6, "asymmetry": 0.0, "Vzz_axis": "along c", "isotope": "79Br", "quadrupole_coupling_size_MHz": 11.9, "highest_NQR_line_MHz": 5.96}}}, "structure": {"cell": {"a": 3.852, "c": 21.693}, "sites": [["Pa", "3a", 0, 0, 0], ["H", "3a", 0, 0, 0.3333], ["Br", "3a", 0, 0, 0.5724], ["Br", "3a", 0, 0, 0.7609]], "relaxed_in": "r²SCAN+rVV10", "starting_structure": "a calculated one from the Alexandria database"}, "ground_state": {"method": "r²SCAN+rVV10", "program": "dft", "energy_above_hull_meV_per_atom": 0, "magnetic_order": "ferromagnetic", "kind_of_order_is_decided_in_this_method": false}, "notes_on_the_results": {"notes": ["In 10²¹ V/m², Vzz comes out as +30.2 (asymmetry 0.00) at Pa. That isn't given as a value, since the f shell may be partly filled, and this calculation can't be relied on for which of its orbitals are filled.", "By Löwdin's projections, Br1's p orbital along the axis of Vzz holds 1.73 electrons, and the two across it 1.74 each on average; Br2's p orbital along the axis of Vzz holds 1.73 electrons, and the two across it 1.74 each on average. These counts move charge from anions to cations, so they compare only between sites with like neighbours, and to about 0.03 electron. In our tests an imbalance of under 0.2 electron followed the gradient poorly.", "At H, a coarser mesh of k-points may change the gradient by up to a quarter, or by 0.04 × 10²¹ V/m² where it is small.", "The remaining notes are on the crystal's structure and ground state.", "The crystal's relaxation began in space group Cm with 4 atoms in the primitive cell, and ended within 0.03 Å of the higher symmetry of space group R3m.", "The magnetic order is undecided, since the lowest states are too close to rank with confidence."]}, "run_times": {"this_property": ["r²SCAN+rVV10 single point with electric field gradients, 2 runs (4 atoms, spin-polarised): 38 s (4,624 k-points) and 76 s (13,500 k-points) on 16 vCPUs (AMD EPYC).", "r²SCAN+rVV10 single point (4 atoms, 2,312 k-points, spin-polarised): 60 s on 16 vCPUs (AMD EPYC).", "Together these used 46 vCPU-minutes."]}}